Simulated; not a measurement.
{"formula": "RbLiSnAs2", "space_group": "C2/m", "property": "spin–orbit splittings at the band edges", "method": {"name": "r²SCAN with spin–orbit coupling", "program": "dft", "known_error": "In our tests on 11 semiconductors with no atom heavier than tellurium, r²SCAN's split-off energies were typically 5% under the measured ones (in Carrier and Wei, arXiv:cond-mat/0403409), while its gaps are usually too narrow, and its spin splittings have had only one test against measurement (Sakano et al., arXiv:1205.3005)."}, "notes": ["The bands, and so the gap, were made self-consistent with spin–orbit coupling, with no atom moved.", "The crystal has an inversion, which with time reversal keeps every level twofold, so no band's spins are split.", "Coordinates of k are in the reciprocal axes of the conventional cell."], "caution": "The crystal's structure or ground state is in some doubt; see the notes after the results.", "structure": {"cell": {"a": 13.738, "b": 4.255, "c": 10.016, "beta": 99.52}, "sites": [["Rb", "4i", 0.146, 0, 0.1657], ["Li", "4i", 0.184, 0, 0.5633], ["Sn", "4i", 0.4409, 0, 0.3311], ["As", "4i", 0.1278, 0, 0.8144], ["As", "4i", 0.3724, 0, 0.5644]], "relaxed_in": "r²SCAN+rVV10", "starting_structure": "a calculated one from the Alexandria database"}, "values": {"r²SCAN_gap_without_the_coupling_eV": 0.25, "r²SCAN_gap_with_the_coupling_eV": 0.25, "valence_top_at": "near k = (1, 0, −0.33)", "conduction_bottom_at": "Γ", "valence_spin_splitting_meV": 0, "valence_spin_splitting_coefficient_α_eV_Å": 0, "conduction_spin_splitting_meV": 0, "conduction_spin_splitting_coefficient_α_eV_Å": 0}, "ground_state": {"method": "r²SCAN+rVV10", "program": "dft", "energy_above_hull_meV_per_atom": 1, "magnetic_order": "none"}, "notes_on_the_results": {"notes": ["Without the coupling, neither edge is a threefold level that lies clear of the other bands, so no split-off energy is given.", "The remaining notes are on the crystal's structure and ground state.", "In r²SCAN+rVV10, a gap as narrow as this crystal's is often half the real one, or less."]}, "run_times": {"this_property": ["r²SCAN single point, 2 runs (10 atoms): 8 s (36 k-points) and 23 s (144 k-points) on 4 vCPUs (Intel Xeon).", "r²SCAN single point with band energies (10 atoms, 96 k-points, bands at 140 k-points): 28 s on 16 vCPUs (Intel Xeon).", "r²SCAN single point with band energies (10 atoms, 96 k-points, bands at 21 k-points): 18 s on 4 vCPUs (Intel Xeon).", "r²SCAN+SOC single point with band energies (10 atoms, 60 k-points, with a search for the band edges over many further k-points): 17 s on 16 vCPUs (Intel Xeon).", "Together these used 15 vCPU-minutes."]}}